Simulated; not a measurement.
{"formula": "Cu2BrCl3", "space_group": "C2/m", "property": "magnetic ground state among collinear orders", "method": {"name": "r²SCAN+rVV10", "program": "dft", "known_error": "On insulators without a U in our tests, it told rightly whether a magnet has a net moment or is an antiferromagnet in 124 of 135, missed measured ordered moments by 0.4 μB on average, and gave an order to 9 of 22 that really have none. Its competing phases and elements may have used any of our builds. Put on one zero, their energies agreed within 0.13 meV per atom in nine of ten, but about one magnetic run in fifty ended in another state."}, "notes": ["The moments are spins alone, and a site's is that within a sphere whose radius is about 0.4 of its atom's shortest bond.", "A label such as Cu1 counts that element's sites, in the structure's order.", "Without a U, the gap in r²SCAN+rVV10 of a compound with moments on an open d shell can be several times too narrow."], "caution": "Some of these results are doubtful; see the notes after them.", "structure": {"cell": {"a": 18.152, "b": 3.353, "c": 11.587, "beta": 131.28}, "sites": [["Cu", "4i", 0.1273, 0, 0.3719], ["Cu", "4i", 0.3732, 0, 0.1192], ["Br", "4i", 0.4307, 0, 0.5558], ["Cl", "4i", 0.0712, 0, 0.9406], ["Cl", "4i", 0.1818, 0, 0.8185], ["Cl", "4i", 0.3197, 0, 0.6903]], "relaxed_in": "r²SCAN+rVV10", "starting_structure": "a calculated one from the Alexandria database"}, "values": {"magnetic_order": "antiferromagnetic", "kind_of_order_is_decided_in_this_method": true, "net_moment_μB_per_formula_unit": 0.0, "site_moments_μB": {"Cu1": [0.52, -0.52], "Cu2": [0.57, -0.57], "Br": [0.19, -0.19], "Cl1": [0.17, -0.17], "Cl2": [0.17, -0.17], "Cl3": [0.15, -0.15]}, "list_of_orders": [{"order": "spins opposed in none of the Cu1–Cu1 pairs at 3.35 Å, none at 3.74 Å, none of the Cu2–Cu2 pairs at 3.76 Å and all of the Cu1–Cu2 pairs at 5.99 Å", "energy_meV_per_magnetic_atom": -6.6}, {"order": "the ground state's order (spins opposed in none of the Cu1–Cu1 pairs at 3.35 Å, all at 3.74 Å, all of the Cu2–Cu2 pairs at 3.76 Å and none of the Cu1–Cu2 pairs at 5.99 Å)", "energy_meV_per_magnetic_atom": -6.4}, {"order": "spins opposed in none of the Cu1–Cu1 pairs at 3.35 Å, none at 3.74 Å, all of the Cu2–Cu2 pairs at 3.76 Å and none of the Cu1–Cu2 pairs at 5.99 Å", "energy_meV_per_magnetic_atom": -5.9}, {"order": "parallel spins", "energy_meV_per_magnetic_atom": 0}, {"order": "spins opposed in all of the Cu1–Cu1 pairs at 3.35 Å, half at 3.74 Å, half of the Cu2–Cu2 pairs at 3.76 Å and half of the Cu1–Cu2 pairs at 5.99 Å", "energy_meV_per_magnetic_atom": 9.5}]}, "ground_state": {"method": "r²SCAN+rVV10", "program": "dft", "energy_above_hull_meV_per_atom": 8}, "notes_on_the_results": {"notes": ["By their coarse meshes of k-points, the list's energies can be several meV off.", "Spins are parallel out to 3.35 Å, and opposed in all of the Cu1–Cu1 pairs at 3.74 Å and in all of the Cu2–Cu2 pairs at 3.76 Å. The spins form alternating (100) layers, 3.5 Å apart.", "This is the lowest state found from 32 collinear starts. The list's distances and energies, per Cu, are from rougher runs with fewer k-points, on the structure relaxed from parallel spins. With the two compared states relaxed and with the full k-points, this state lies 8.5 meV per Cu below parallel spins. The order that is lowest in the list has no final run to set against this one, so the pattern of the opposed spins is in doubt. The list leaves out further states, from −5.8 up."]}}